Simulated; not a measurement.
{"formula": "C9H13ClN2O6", "space_group": "P2_1", "property": "spin–orbit splittings at the band edges", "method": {"name": "r²SCAN with spin–orbit coupling", "program": "dft", "known_error": "In our tests on 11 semiconductors with no atom heavier than tellurium, r²SCAN's split-off energies were typically 5% under the measured ones (in Carrier and Wei, arXiv:cond-mat/0403409), while its gaps are usually too narrow, and its spin splittings have had only one test against measurement (Sakano et al., arXiv:1205.3005)."}, "notes": ["The bands, and so the gap, were made self-consistent with spin–orbit coupling, with no atom moved.", "Coordinates of k are in the reciprocal axes of the conventional cell.", "The remaining notes are on the crystal's structure and ground state.", "In a crystal of molecules, the gap in r²SCAN+rVV10 was typically 35 to 45% narrower than by G₀W₀ in our tests."], "values": {"r²SCAN_gap_without_the_coupling_eV": 2.89, "r²SCAN_gap_with_the_coupling_eV": 2.89, "valence_top_at": "near k = (0.17, 0.5, 0)", "conduction_bottom_at": "near k = (0, 0.44, 0.5)", "valence_spin_splitting_meV": 0, "conduction_spin_splitting_meV": 0}, "structure": {"cell": {"a": 7.897, "b": 4.912, "c": 15.701, "beta": 104.48}, "sites": [["C", "2a", 0.0114, 0, 0.1655], ["C", "2a", 0.0913, 0.2379, 0.8552], ["C", "2a", 0.1648, 0.1133, 0.6734], ["C", "2a", 0.1685, 0.1474, 0.5865], ["C", "2a", 0.266, 0.2803, 0.7387], ["C", "2a", 0.2706, 0.2343, 0.8342], ["C", "2a", 0.275, 0.3503, 0.5659], ["C", "2a", 0.373, 0.4795, 0.7162], ["C", "2a", 0.3785, 0.5168, 0.6295], ["H", "2a", 0.0022, 0.1601, 0.9655], ["H", "2a", 0.0123, 0.0707, 0.8209], ["H", "2a", 0.084, -0.0465, 0.6901], ["H", "2a", 0.0926, 0.0192, 0.5348], ["H", "2a", 0.1738, 0.188, 0.2576], ["H", "2a", 0.1851, 0.3456, 0.9882], ["H", "2a", 0.1932, 0.01, 0.9678], ["H", "2a", 0.3041, 0.5397, 0.2144], ["H", "2a", 0.3153, 0.55, 0.3164], ["H", "2a", 0.3529, 0.3917, 0.8738], ["H", "2a", 0.4525, 0.6081, 0.7667], ["H", "2a", 0.4649, -0.0056, 0.8834], ["H", "2a", 0.4608, 0.6714, 0.6116], ["O", "2a", 0.0123, 0.1697, 0.1091], ["O", "2a", 0.0973, 0.018, 0.2482], ["O", "2a", 0.1855, 0.236, 0.4193], ["O", "2a", 0.3064, 0.43, 0.2665], ["O", "2a", 0.338, 0.9712, 0.8616], ["O", "2a", 0.3674, 0.5711, 0.4552], ["N", "2a", 0.121, 0.1851, 0.9504], ["N", "2a", 0.2766, 0.3876, 0.4742], ["Cl", "2a", 0.2939, 0.6807, 0.0785]], "relaxed_in": "r²SCAN+rVV10", "starting_structure": "a measured one from the Crystallography Open Database"}, "ground_state": {"method": "r²SCAN+rVV10", "program": "dft", "energy_above_hull_meV_per_atom": 270, "magnetic_order": "none"}, "notes_on_the_results": {"notes": ["Without the coupling, neither edge is a threefold level that lies clear of the other bands, so no split-off energy is given.", "Spins at the valence edge: the band's two branches lie within 1 meV of each other. At the zone-boundary point k = (0, 0.5, 0) the level is fourfold, or nearly, so no one linear coefficient describes it.", "Spins at the conduction edge: the band's two branches lie within 1 meV of each other. The edge lies 0.080 Å⁻¹ from the zone-boundary point k = (0, 0.5, 0.5), where time reversal makes them meet, and 9.5 meV lower than the band there. That is more than the splitting, so the edge has been moved by something else, and no linear coefficient describes it.", "The remaining notes are on the crystal's structure and ground state.", "Its volume ends 6% smaller than in the measured structure from which it began. The calculation leaves out thermal and zero-point expansion."]}, "run_times": {"this_property": ["r²SCAN single point, 2 runs (62 atoms): 20 s (18 k-points) and 30 s (64 k-points) on 16 vCPUs (Intel Xeon).", "r²SCAN single point with band energies, 3 runs (62 atoms, 18 k-points): from 14 s (bands at 32 k-points) to 50 s (bands at 72 k-points) on 16 vCPUs, summing to 80 s.", "r²SCAN+SOC single point with band energies (62 atoms, 18 k-points, with a search for the band edges over many further k-points): 3.3 min on 16 vCPUs (Intel Xeon).", "Together these used 88 vCPU-minutes."]}}